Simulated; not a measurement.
{"material": "amorphous Al₀.₉Y₀.₁O₁.₅ on GaN", "family": "amorphous insulators on GaN and silicon carbide", "design": {"channel": "GaN", "host": "Al", "guest": "Y", "share": 0.1, "nitrogen": 0}, "what": "band alignment of amorphous Al₀.₉Y₀.₁O₁.₅ on GaN(0001)", "method": "The line-up is the mean of 10 stacks in r²SCAN, and the insulator's edges are the median of 6 vibrating cells in dielectric-dependent PBE0. All were quenched with the learned potential PET-MAD. The channel's edges are HSE06's, with spin–orbit coupling. The code is our DFT code, but for the channel's lattice and spin–orbit shift and the permittivity, which are VASP's. The interfaces are abrupt, with no interlayer. A stack has a gap if r²SCAN gives it over 0.3 eV at its one k-point. The others are averaged in, and the barriers are unsound if they are the majority. VASP is version 6.6.1, in our patched build r9 for the channel, and our patched build r10 for the permittivity. Stacks and cells of the glass are tested by their structures, with limits of our own, and those that fail are left out of the means. A stack fails if no chain of bonds leads through its insulator, if it holds a molecule of N₂, or if it partly crystallised. A cell of the glass fails for either of the last two reasons, and also counts as partly crystallised if neighbouring cations' bond-order vectors q₆ overlap by over 0.5 on average. One with a bond between two anions is also run in r²SCAN on 2×2×2 k-points, and fails unless it has a gap of at least 0.5 eV there. Any that fail several tests are counted under only one. The method's own check against measurements was made without these tests. PET-MAD gives forces in two ways, as the gradient of its energy and by a quicker direct prediction, which needn't agree with it. The glass alone was quenched with the gradient. The stacks, and the glasses in the method's own check against measurements, were quenched with the direct forces. On average, the middles of the stacks' films are 94% as dense as the glass. The optical permittivity is from r²SCAN in VASP.", "check_against_measurements": {"summary": "Barriers for holes were compared with 18 photoemission values from three groups, mostly of simple oxides on GaN. A change of insulator within one group's values was 0.63 eV off, against 1.03 eV for predicting no change, but among the metal oxides alone it was hardly better than predicting no change. Barriers for electrons failed the same check (1.6 eV off, no better than no change), and oxynitrides, the interface's own dipole and the other properties are unchecked.", "properties": {"barrier for holes": {"bar": "missed, with an error in a change of 0.63 eV, where 0.5 was allowed and predicting no change gives 1.03", "least_change_taken_as_resolved": "0.65 eV"}}, "failed": {"barrier for electrons": "an error in a change of 1.63 eV, against a bar of 0.50 and 1.60 for predicting no change"}}, "known_limit": "Against 12 measured cases on GaN and SiC, ten of this method's conduction edges were within about 0.8 eV, as often high as low. MgO's was about 3 eV too low, and that of an oxide of Al and Ti 1.5 eV too high. So a change in the barrier for electrons between insulators was no better than predicting none.", "caveats": ["By our own rule, a cell is partly crystallised if its cations' strongest Bragg peak is over half a perfect crystal's. Glassy ones have 0.15 to 0.4 of it, and some lie between.", "The hybrid's gaps of these glasses can miss those of real films by about 2 eV either way. Silica's is 9.9 eV against a measured 8.9 (Afanas'ev and Stesmans, 2000), and MgO's barriers on GaN are 2.3 eV for holes and 0.1 for electrons, against a measured 1.2 and 2.8 (Supardan and colleagues, 2019)."], "against_photoemission": "This very pair wasn't compared. In the check's Al₂O₃ on GaN, the insulator's conduction edge over the channel's valence edge is 0.13 eV above the median of 3 series of measurements (whose values span 0.8 eV), and the barrier for holes is within 0.1 eV of the median of 2 series of measurements (whose values span 0.8 eV). This design may miss by another amount.", "percent_of_stacks_with_a_gap": 100.0, "channel_gap_ev": 3.154, "values": {"electron_barrier_ev": 2.43, "hole_barrier_ev": 1.415, "insulator_gap_ev": 7.0, "density_g_cm3": 3.251, "optical_permittivity": 2.806}, "standard_errors_of_sampling": {"electron_barrier_ev": 0.118, "hole_barrier_ev": 0.132, "insulator_gap_ev": 0.109, "density_g_cm3": 0.065, "optical_permittivity": 0.039}, "tests_of_the_structures": {"stacks": {"calculated": 10, "passed": 10}, "cells_of_the_glass": {"calculated": 6, "passed": 6}}, "definitions": "The barrier for holes is the channel's valence edge less the insulator's, and that for electrons is the insulator's conduction edge less the channel's. By our own rule, the glass's valence edge passes over one filled level for every 20 anions, which in oxides usually puts it 0.2 to 0.7 eV under the highest, and with nitrogen can put it further. Its conduction edge passes over up to as many empty levels that are spread over fewer than ten atoms.", "run_times": ["r²SCAN and HSE06 on the channel's crystal in our DFT code (4 atoms): 11 s on 16 vCPUs (Intel Xeon).", "melt and quench of the insulator on the channel with PET-MAD, 10 runs (302 atoms): 955 to 2,778 s each on 16 vCPUs (AMD EPYC, Intel Xeon).", "r²SCAN relaxation of the stack in our DFT code, 10 runs (392 atoms): 277 to 527 s each on 16 vCPUs (AMD EPYC, Intel Xeon).", "melt, quench and vibrations of the glass with PET-MAD, on its energy's gradient, 6 runs (120 atoms): 4,502 to 6,477 s each on 4 vCPUs (AMD EPYC).", "r²SCAN relaxation of the glass in our DFT code, 6 runs (120 atoms): 83 to 500 s each on 16 vCPUs (AMD EPYC, Intel Xeon).", "levels of the glass in our DFT code, once with HSE06 and twice with dielectric-dependent PBE0, 6 runs (120 atoms): 126 to 377 s each on 16 vCPUs (AMD EPYC, Intel Xeon)."]}